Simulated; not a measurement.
{"material": "amorphous Ge₃₈Sb₂₃Se₃₉", "nominal_atomic_percent": {"Ge": 38.0, "Sb": 23.0, "Se": 39.0}, "how_its_cells_were_made": "A learned potential (a NEP) cooled 6 melts of about 100 atoms (starting temperature 1200 K) at 0.7 K/ps, under 0.3 GPa, and another, PET-MAD, annealed them. VASP, in r²SCAN+rVV10 without spin, then relaxed each glass's atoms and volume at 0 K. The melts were cooled under a load, which was chosen to bring six trial glasses near their measured densities. So fast a quench leaves more disorder than a real glass has, and the composition may really crystallise or unmix.", "cell": "Number 2 of 6. One cell's values scatter about the glass's.", "atoms_in_the_cell": {"Ge": 39, "Sb": 24, "Se": 40}, "structure": {"method": "A learned potential's quench, last relaxed in r²SCAN+rVV10 by our DFT code.", "cubic_cell_side_angstrom": 14.288, "positions_angstrom": {"Ge": [[2.27, 10.14, 5.03], [4.33, 12.51, 13.68], [6.13, 4.81, 4.58], [12.65, 4.09, 2.5], [4.3, 6.5, 4.0], [5.44, 9.61, 11.19], [9.11, 2.93, 2.23], [13.0, 12.13, 0.89], [3.82, 12.98, 6.88], [8.01, 9.45, 6.2], [0.62, 8.11, 11.68], [4.31, 0.83, 13.34], [9.4, 11.08, 4.87], [8.98, 7.25, 5.41], [9.48, 5.05, 0.92], [13.04, 0.74, 12.13], [0.48, 3.06, 8.63], [4.94, 13.21, 4.73], [10.4, 9.85, 14.18], [3.38, 4.02, 1.15], [13.28, 13.57, 8.31], [3.93, 1.33, 10.92], [11.43, 7.69, 5.27], [5.21, 11.87, 8.66], [2.12, 10.84, 2.66], [13.19, 10.82, 4.96], [0.19, 1.47, 1.69], [10.05, 3.38, 5.72], [14.25, 12.05, 3.02], [2.38, 5.17, 3.19], [9.02, 13.41, 7.91], [11.8, 8.03, 9.59], [11.13, 1.73, 8.7], [6.31, 2.32, 13.91], [3.97, 8.46, 5.63], [12.42, 11.15, 7.37], [2.29, 8.68, 1.42], [1.54, 1.53, 10.29], [2.47, 9.17, 13.22]], "Sb": [[2.15, 4.65, 7.28], [0.26, 5.04, 0.12], [6.27, 5.63, 7.18], [4.31, 2.59, 6.14], [9.09, 5.49, 7.37], [13.15, 1.77, 7.01], [6.18, 3.04, 8.4], [7.01, 8.0, 9.77], [6.63, 11.36, 12.9], [12.56, 8.6, 0.79], [0.54, 6.85, 2.33], [9.71, 2.08, 12.58], [0.9, 7.22, 8.02], [1.11, 3.51, 4.85], [5.95, 14.2, 9.73], [7.7, 6.87, 14.12], [12.85, 6.82, 12.84], [13.53, 4.6, 10.46], [8.21, 12.78, 3.25], [7.72, 10.58, 8.62], [6.25, 10.61, 2.57], [4.1, 12.54, 2.12], [3.3, 10.33, 9.74], [9.24, 7.41, 11.61]], "Se": [[8.19, 1.21, 0.7], [13.15, 4.81, 4.82], [10.61, 12.18, 0.58], [14.22, 13.97, 14.2], [4.65, 1.18, 4.04], [12.73, 6.07, 8.27], [9.81, 9.93, 11.89], [7.51, 13.49, 11.67], [7.64, 6.5, 3.6], [4.33, 3.59, 10.18], [1.81, 11.68, 6.84], [1.69, 6.3, 10.38], [11.06, 13.79, 9.65], [7.23, 13.39, 5.6], [3.89, 8.23, 8.01], [2.76, 5.21, 13.48], [2.52, 11.51, 12.39], [11.21, 2.0, 2.74], [9.07, 1.7, 7.48], [7.5, 3.38, 12.06], [0.26, 8.81, 5.12], [11.08, 6.06, 2.35], [10.88, 9.06, 7.44], [10.94, 3.41, 10.35], [0.32, 13.72, 10.47], [5.77, 4.01, 1.24], [5.81, 10.13, 5.23], [4.63, 8.16, 12.88], [13.9, 9.49, 9.97], [8.0, 2.81, 4.34], [0.34, 0.01, 3.65], [4.51, 7.93, 2.05], [2.86, 1.65, 0.88], [13.85, 10.46, 13.76], [2.94, 0.79, 7.6], [11.04, 4.0, 13.68], [11.23, 9.8, 3.82], [10.73, 12.67, 6.17], [8.6, 8.9, 1.16], [0.46, 2.55, 12.27]]}}, "density": {"method": "The volume that VASP's r²SCAN+rVV10 gave after the learned potential's quench.", "known_error": "It was about 4% under the measured density in 32 chalcogenide glasses and films.", "g_per_cm3": 5.07}, "thermal_conductivity": {"method": "Calculated by the harmonic theory of Allen and Feldman, in r²SCAN+rVV10 without spin, by our plane-wave PAW DFT code. That relaxed the cell's atoms again at its volume, to 0.003 eV/Å, and found its force constants by perturbation theory, at 300 eV and Γ. They were interpolated to 4×4×4 wavevectors. The long-ranged forces of the Born charges are left out in this cell, where the filled and empty levels at that k-point, which may be a defect's, lie within 0.5 eV, and the levels there are smeared by 0.05 eV. A mode's diffusivity sums its couplings to the others by the heat flux, and we gave that sum's delta function a Gaussian's standard deviation of 0.38 meV, which is four spacings of the lower half of the modes. The modes have Bose–Einstein statistics, and the structure is frozen at every temperature. Anharmonicity, the long free paths of sound waves, any electrons' heat and a film's interfaces are left out.", "known_error": "It usually reads low, and it failed its check on changes. For about 35 chalcogenide glasses and films at room temperature, it gave a median of about 0.75 of the measured value, and 0.6 to 1.15 for eight in ten. Most bulk selenides read about 0.7, as did Ge₂Sb₂Te₅, the best-measured film, while one laboratory's films and two Te-rich glasses mostly read high. It followed the changes among bulk Ge–Ga–Se glasses, but among like tellurides it did worse than assuming none. Other temperatures are unchecked, and many such glasses soften or crystallise below 600 K.", "at_300_k_w_per_m_k": 0.174, "along_x_y_and_z_at_300_k_w_per_m_k": [0.169, 0.173, 0.179], "by_temperature_w_per_m_k": {"100 K": 0.157, "150 K": 0.167, "200 K": 0.171, "250 K": 0.173, "300 K": 0.174, "400 K": 0.175, "500 K": 0.175, "600 K": 0.176}}, "run_times": ["r²SCAN+rVV10 relaxation, perturbation theory and Allen–Feldman sums in our DFT code (103 atoms): 977 s on 16 vCPUs (AMD EPYC)."]}